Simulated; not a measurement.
{"formula": "Rb(H2Se)(SeH)", "space_group": "Cmc2_1", "property": "relaxed structure and formation energy", "method": {"name": "r²SCAN+rVV10", "program": "dft"}, "notes": ["The hull is built from a list of measured and predicted phases of these elements, in the same method. Most of those were relaxed by a learned potential and then loosely by DFT, which in a few left the potential's cell as it was.", "The formation energy leaves out zero-point energy, which matters with so much hydrogen.", "A label such as H1 counts that element's sites, in the structure's order.", "The formation energy is relative to bcc Rb, H₂ molecules and trigonal Se.", "Our list of phases has no other structure of this formula, so none was compared.", "The gap in r²SCAN+rVV10 is typically 20 to 30% too narrow, by our tests."], "caution": "Some of these results are doubtful; see the notes after them.", "values": {"formation_energy_eV_per_atom": -0.397, "energy_above_hull_meV_per_atom": 29, "cohesive_energy_eV_per_atom": 2.6, "band_gap_eV": 3.49, "gap_is_direct": false, "least_direct_gap_eV": 3.54, "density_g_per_cm3": 3.08, "volume_Å3_per_atom": 22.15, "magnetic_order": "none", "dimensions_of_bonding": 3, "is_polar": true, "nearest_neighbours_Å": {"H–Se": 1.48, "Rb–Se": 3.52}, "neighbours": {"Rb": "8 Se (7 at 3.52 to 3.67 and 1 at 4.27 Å) [1 more Se at 4.52 Å]", "H1": "1 Se at 1.48 Å, facing 1 Se at 2.42 Å (Se–H···Se 163°)", "H2": "1 Se at 1.51 Å, facing 1 Se at 2.34 Å (Se–H···Se 169°)", "Se1": "2 H at 1.51 Å (88° apart) and 4 Rb (1 at 3.64, 2 at 3.67 and 1 at 4.27 Å)", "Se2": "1 H at 1.48 Å and 4 Rb (2 at 3.52 and 2 at 3.62 Å)"}, "lowest_mixture_of_other_formulas": [{"formula": "H2Se", "space_group": "Pbcm", "share_of_atoms": 0.5, "formation_energy_eV_per_atom": -0.012, "structure_is_by_analogy": true}, {"formula": "RbSeH", "space_group": "I4/m", "share_of_atoms": 0.5, "formation_energy_eV_per_atom": -0.84, "structure_is_from": "our own calculations"}], "energy_above_that_mixture_meV_per_atom": 29}, "structure": {"cell": {"a": 5.007, "b": 14.324, "c": 7.412}, "sites": [["Rb", "4a", 0, 0.1092, 0], ["H", "4a", 0, 0.473, 0.3736], ["H", "8b", 0.2102, 0.1494, 0.5533], ["Se", "4a", 0, 0.2052, 0.4544], ["Se", "4a", 0, 0.4625, 0.1755]], "relaxed_in": "r²SCAN+rVV10", "before_relaxation": {"source": "a calculated one, made by putting other elements into a structure from the Materials Project or the Crystallography Open Database and relaxing it with the learned potential PET-OMat", "space_group": "Cmc2_1", "cell": {"a": 5.506, "b": 14.385, "c": 7.71}, "sites": [["Rb", "4a", 0, 0.1279, 0], ["H", "4a", 0, 0.4507, 0.2193], ["H", "8b", 0.204, 0.1296, 0.4867], ["Se", "4a", 0, 0.2025, 0.4531], ["Se", "4a", 0, 0.4714, 0.0303]]}}, "notes_on_the_results": {"notes": ["DFT reaches this structure both by itself and after a learned potential has taken the relaxation's first steps. No distortion of lower symmetry was looked for, except any that an order of spins or orbitals brings, so the crystal may be unstable against one.", "The crystal's relaxation moved far from the starting structure.", "No moments survive from a start with parallel spins.", "The band gap is indirect, from a point near k = (0.05, 1, 0.2) to Γ. The least direct gap lies at Γ. Here k is in the reciprocal axes of the conventional cell."], "on_the_method": {"known_error": "On compounds with a large volume per atom in our tests, it missed measured formation enthalpies by 0.06 eV per atom and volumes by 1.7% on average. Its competing phases and elements may have used any of our builds. Put on one zero, their energies agreed within 0.13 meV per atom in nine of ten, but about one magnetic run in fifty ended in another state."}}, "run_times": {"relaxation_and_ground_state": ["r²SCAN+rVV10 single point, 3 runs (12 atoms): from 21 s (45 k-points, spin-polarised) to 34 s (144 k-points) on 4 vCPUs (Intel Xeon), summing to 77 s.", "r²SCAN+rVV10 relaxation (12 atoms, 45 k-points, 8 steps): 12 s on 16 vCPUs (Intel Xeon).", "r²SCAN+rVV10 relaxation, 2 runs (12 atoms, 24 k-points): 19 s (2 steps) and 49 s (12 steps) on 4 vCPUs (Intel Xeon).", "r²SCAN+rVV10 single point with band energies (12 atoms, 45 k-points, bands at 45 k-points): 7 s on 16 vCPUs (Intel Xeon).", "r²SCAN+rVV10 single point with band energies, 2 runs (12 atoms, 45 k-points): 12 s (bands at 11 k-points) and 16 s (bands at 7 k-points) on 4 vCPUs (Intel Xeon).", "Together these used 17 vCPU-minutes."]}}